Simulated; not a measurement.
{"formula": "Pd3Pb2Te2", "space_group": "Pmmn", "property": "orbital make-up of the electronic states", "method": {"name": "r²SCAN, with Löwdin's projections of the states", "program": "our DFT code", "known_error": "In our tests on 61 crystals, our DFT code and VASP agreed within 0.05 eV on a centre and 1 point on a share nine times in ten, but another choice of orbitals often changes a share by 10 to 60% of itself, and typically moves a centre by 0.1 eV, or by 0.3 for an early metal's d and 0.7 for a metal's p."}, "notes": ["Our DFT code projects the states on free atoms' orbitals, made orthogonal by Löwdin's method, and our own script averages over energy, so counts and shares are approximate.", "A shell's centre is the mean energy of the middle 80% of its filled states, over all its element's atoms, and its marks are the means around their 10% and 90% points. Its count includes its share of the bonds, so a formally empty shell has one too.", "Energies are from the Fermi level, and states are counted down to −12 eV, or −17 for Pb 6s, Pb 6p, Te 5s and Te 5p. A shell may have gaps between its marks, so its centre is a mean and needn't be a level. Weight in a distant band can pull a mark far out, and the centre too.", "Densities of states are of both spins, and are converged to about 5%, except beside narrow peaks and in dips. Those at the Fermi level are averaged over about 0.1 eV, so beside a steep edge they take in its tail.", "The rest of the states lies in shells that aren't named, such as most elements' outer s, or in no orbital, as between the atoms. Most metals' empty p shells aren't projected on, so their neighbours' counts and shares take in part of that weight.", "These states are calculated without spin–orbit coupling, which would split Pb 6p and Te 5p."], "caution": "The crystal's structure or ground state is in some doubt; see the notes after the results.", "values": {"filled_shells": {"Pd 4d": {"electrons_per_atom": 9.3, "centre_eV": -3.06, "lower_mark_eV": -4.7, "upper_mark_eV": -1.5}, "Pb 6s": {"electrons_per_atom": 1.9, "centre_eV": -8.2, "lower_mark_eV": -9.3, "upper_mark_eV": -2.1}, "Pb 6p": {"electrons_per_atom": 2.0, "centre_eV": -3.1, "lower_mark_eV": -6.5, "upper_mark_eV": -0.7}, "Te 5s": {"electrons_per_atom": 1.8, "centre_eV": -11.66, "lower_mark_eV": -12.4, "upper_mark_eV": -6.7}, "Te 5p": {"electrons_per_atom": 4.2, "centre_eV": -3.22, "lower_mark_eV": -5.5, "upper_mark_eV": -0.9}}, "states_at_the_fermi_level_per_eV_per_atom": 0.23, "mean_states_per_eV_per_atom_in_ranges_from_the_fermi_level": {"−1.5 to 0 eV": 0.54, "−0.3 to 0 eV": 0.25, "0 to 0.3 eV": 0.28, "0 to 1.5 eV": 0.37}, "shares_at_the_fermi_level_percent": {"Te 5p": 33, "Pd 4d": 31, "Pb 6p": 27, "Pb 6s": 2, "Te 5s": 1, "the rest": 6}, "states_at_the_fermi_level_per_eV_per_atom_of_its_element": {"Pd 4d": 0.16, "Pb 6s": 0.019, "Pb 6p": 0.21, "Te 5s": 0.006, "Te 5p": 0.26}}, "structure": {"origin_choice": 2, "cell": {"a": 5.99, "b": 8.66, "c": 6.608}, "sites": [["Pd", "2a", 0.25, 0.25, 0.1943], ["Pd", "4c", 0, 0, 0], ["Pb", "2a", 0.25, 0.25, 0.7539], ["Pb", "2b", 0.25, 0.75, 0.8055], ["Te", "4e", 0.25, 0.5385, 0.3213]], "relaxed_in": "r²SCAN", "starting_structure": "a measured one from the Crystallography Open Database"}, "ground_state": {"method": "r²SCAN", "program": "our DFT code", "energy_above_hull_meV_per_atom": 3, "magnetic_order": "none"}, "notes_on_the_results": {"notes": ["Within 1.5 eV of the Fermi level the density of states, per eV and atom and averaged over about 0.1 eV, is highest (0.81) at the lower end of that range. Within 1.5 eV of the Fermi level it is lowest (0.22) at −0.05 eV.", "The remaining notes are on the crystal's structure and ground state.", "Its volume ends 6% larger than in the measured structure from which it began, which is beyond the usual error.", "Learned potentials relaxed some other structures of this formula and put them higher, and DFT didn't calculate them, so one may still be lower."]}, "run_times": {"this_property": ["Our DFT code, r²SCAN single point with density of states (14 atoms, 144 k-points, 880-point k-mesh for the density of states): 46 s on 16 vCPUs (AMD EPYC)."]}}